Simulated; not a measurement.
{"formula": "LaPdSn", "space_group": "P-62m", "property": "surface energy and work function", "of": {"face": "(1 0 -1 0)", "termination": "La, with Pd at 0.55 Å beneath it as cut"}, "method": {"name": "r²SCAN on a slab", "program": "dft", "known_error": "In our r²SCAN tests, work functions were 0.2 eV too low on average and up to 0.7 (37 faces of 16 crystals), and five elements' mean surface energies within 21% of measurement; compounds' are untested."}, "notes": ["The surface stress is rough: in our test on one face of a metal, it went from 0.8 to 1.9 N/m with the mesh and the thickness.", "The cut breaks 12.3 La–La (4.01 Å), 12.3 La–Pd (3.13 Å), 12.3 La–Sn (3.35 Å) and 6.2 Pd–Sn (2.96 Å) bonds per nm², for the two new faces together.", "The slab is bare and stoichiometric. A learned potential (PET-OMat) chose its cut and starting positions, from which r²SCAN relaxed it. A reconstruction may have been missed, and no other thickness was tried.", "The values leave out spin–orbit coupling."], "structure": {"cell": {"a": 7.7, "c": 4.213}, "sites": [["La", "3f", 0.4152, 0, 0], ["Pd", "1a", 0, 0, 0], ["Pd", "2d", "1/3", "2/3", 0.5], ["Sn", "3g", 0.7536, 0, 0.5]], "relaxed_in": "r²SCAN", "starting_structure": "a calculated one from the Materials Project", "slab": {"atoms": 18, "thickness_A": 13.3, "surface_cell": {"a": 4.21, "b": 7.7, "gamma": 90.0}}}, "values": {"surface_energy_J_per_m2": 1.12, "work_function_eV": 2.71, "tensile_surface_stress_averaged_over_directions_N_per_m": 1.2, "outer_atoms_move_out_from_slab_middle_A": {"La": -0.18}}, "ground_state": {"method": "r²SCAN", "program": "dft", "energy_above_hull_meV_per_atom": 0, "magnetic_order": "none"}, "notes_on_the_results": {"notes": ["Another cut of this face gives 1.09 J/m²."]}, "run_times": {"this_property": ["The learned potential PET-OMat, first guess at the structure, which DFT may not use (9 atoms): 8 s on 4 vCPUs (Intel Xeon).", "The learned potential PET-OMat, screening and relaxations of candidate slabs, 3 runs (at most 112 atoms): from 22 s (1 face) to 2.7 min (10 faces) on 16 vCPUs, summing to 3.6 min.", "r²SCAN relaxation in a fixed cell, 4 runs (cell with vacuum, 5 steps): from 44 s (18 atoms, 45 k-points) to 2.3 min (36 atoms, 27 k-points) on 16 vCPUs (AMD EPYC), summing to 5.5 min.", "r²SCAN single point, 5 runs: from 55 s (18 atoms, 104 k-points, cell with vacuum) to 2.1 min (36 atoms, 52 k-points, cell with vacuum) on 16 vCPUs, summing to 7.7 min.", "r²SCAN single point, 3 runs (9 atoms): from 46 s (1,024 k-points) to 2.5 min (1,127 k-points) on 4 vCPUs (AMD EPYC), summing to 5.6 min.", "Together these used 4.8 vCPU-hours.", "These runs were for 4 cuts of its faces together."]}}